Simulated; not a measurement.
{"formula": "Bi2Pt2O7", "space_group": "Fd-3m", "property": "point defect", "of": {"defect": "Bi on Pt's site"}, "method": {"name": "r²SCAN supercell at one k-point, searched from several starting structures in PBEsol, relaxed in VASP, given its energies by single points in our DFT code, corrected for its size, and set against HSE06's band edges", "program": "VASP 6.6.1 for the supercells' structures, with our DFT code for their energies, our DFT code for the band edges and the permittivity, and pydefect 0.10.1 for the correction", "known_error": "This sort of defect wasn't checked systematically, but donors' levels deeper than 0.1 eV were 0.4 eV from measured ones on average, and anion vacancies' 0.6 eV; formation energies were 0.5 eV off for Schottky and Frenkel pairs, nearly all in halides, and a like calculation of neutral oxygen vacancies was 0.8 eV off. All those tests but the oxygen vacancies' had VASP's energies for the supercells, and not our DFT code's. The cells weren't relaxed again in our DFT code, which would usually change the energies only slightly."}, "notes": ["Charges from +1 to −1 were calculated, in a supercell of 88 atoms whose images lie 10.4 Å apart. There, at one mean-value k-point, away from Γ, VASP relaxed nine defect structures with PBEsol, and then, with r²SCAN, the best at each charge that the defect held. A relaxation stops, often at its first step in the second functional, once it is predicted to gain under 4 meV more in the first or 8 meV in the second, and that gain is counted. One that runs out of steps may have up to 50 meV left. The size correction (after Kumagai and Oba) uses a static permittivity of 34.", "Only the nearest neighbours are listed, so longer bonds may be left out.", "The remaining notes are on the crystal's structure and ground state.", "The ground state's two gaps alone don't show whether spin–orbit coupling has inverted the bands.", "With spin–orbit coupling a gap in r²SCAN is usually too narrow, unless the bands are inverted, so it needn't be nearer the real one than the gap without."], "caution": "Some of these results are doubtful; see the notes after them.", "structure": {"origin_choice": 2, "cell": {"a": 10.423}, "sites": [["Bi", "16c", 0, 0, 0], ["Pt", "16d", 0.5, 0.5, 0.5], ["O", "8a", 0.125, 0.125, 0.125], ["O", "48f", 0.4183, 0.125, 0.125]], "relaxed_in": "r²SCAN", "starting_structure": "a calculated one from the Materials Project"}, "values": {"host_band_gap_eV": 2.09, "stable_charges": null, "transition_levels": [{"charges": "+1/0", "above_valence_band_eV": null, "below_conduction_band_eV": null}, {"charges": "0/-1", "above_valence_band_eV": null, "below_conduction_band_eV": null}], "formation_energy_with_fermi_level_at_valence_band_top_eV": {"+1": null, "0": null, "-1": 2.24}, "formation_energy_with_fermi_level_in_mid_gap_eV": null, "growth_for_these_energies": {"chemical_potentials_from_elements_at_0_K_eV": {"Bi": -1.58, "Pt": -0.06}, "in_equilibrium_with": ["the phases into which the crystal would decompose, in its place", "solid Bi₂O₃ from the Materials Project", "solid BiPt₂O₄ from our own calculations", "solid Bi₃Pt₃O₁₁ from the Materials Project"]}, "unpaired_electrons": {"+1": 0, "0": 1, "-1": 0}}, "ground_state": {"method": "r²SCAN", "program": "our DFT code", "energy_above_hull_meV_per_atom": 11, "magnetic_order": "none"}, "notes_on_the_results": {"notes": ["Aligned by the mean electrostatic potential, HSE06's valence-band top lies 0.71 eV below r²SCAN's, and its conduction-band bottom 0.39 eV above r²SCAN's, whose gap is 0.99 eV with the supercell's settings. These values leave out spin–orbit coupling, which narrows the ground state's gap by 0.25 eV. Unless it is said below, a deep level stays put while those edges move, so its depth changes by that edge's shift.", "The formation energies and levels are from single points in our DFT code with r²SCAN, at the same k-point, on the structures that VASP relaxed: the perfect cell's and the defect's at charges of +1, 0 and −1. The elements' energies are our DFT code's too, as the chemical potentials are. The structures, the spins, the orbitals that decide which states count and the relaxation that follows a capture are VASP's. So are r²SCAN's own gap and band edges above.", "At a charge of +1, it has 6 O at 2.14 Å, where Pt had 6 O at 2.03 Å. At a charge of 0, with one unpaired electron and 64% of the atoms' spin on six O and one Bi, it has 6 O at 2.20 Å, where Pt had 6 O at 2.03 Å. At a charge of −1, it has 6 O at 2.25 Å, where Pt had 6 O at 2.03 Å.", "By these energies the crystal can't form from O₂ at 1000 K and 1 bar (−1.10 eV for O), so, of the growths that its competing phases allow, the one that needs the least of that gas is taken, whether or not it is the best. These energies put the crystal 11 meV per atom above its competing phases of other formulas, which is within the functional's error, so it is taken as level with them, which narrows the chemical potentials' range or fixes them.", "The following capture's numbers are only for information, and aren't settled, since the energy of one of its two charges isn't. At a charge of +1 the defect can capture an electron from the conduction-band bottom, which frees 1.05 eV. The atoms then move, by 1.3 amu^½ Å in mass-weighted distance, and give 0.30 eV to phonons, so the emission peaks at 0.76 eV. Of that relaxation, 0.11 eV is the correction for the cell's size, mostly for the ions' polarisation beyond it. The motion and its forces are only those within the cell. By the forces that set off that motion, the phonons' mean energy is 51 meV, and so the Huang–Rhys factor is 5.8. That makes the band 0.29 eV wide at half its height in the cold, and 0.33 eV at 300 K. The two states' parabolas cross 0.48 eV up, which is the classical barrier to capture without light. Any error in HSE06's gap passes into these energies. Stiff modes rule the phonons' mean energy, so the Huang–Rhys factor is a lower bound. In our tests in GaN, this method's emission peaks were 0.15 to 0.9 eV too low.", "This method gives each carrier all of its band edge's move from r²SCAN to HSE06, or none of it, though a carrier may really take a part. Carriers that several atoms near the defect share are given none, which may leave the calculated state too low at a charge of +1 and 0. So the energy at a charge of +1 or 0 turns on that, and isn't settled. That leaves the list of stable charges and the levels (+1/0) and (0/−1) unsettled.", "These numbers aren't settled, and are only for information. The charges that came out stable are +1, 0 and −1. With the Fermi level at the valence-band top, the formation energy came out at 0.12 eV at a charge of +1 and 1.16 eV at 0. Counted from the valence-band top, the runs put the level (+1/0) at 1.03 eV and the level (0/−1) at 1.08 eV. In mid-gap the formation energy came out at 1.16 eV.", "The remaining notes are on the crystal's structure and ground state.", "In our tests on compounds of Rh, Ir, Pd, Pt or Au with oxygen or a halogen, so narrow a gap in r²SCAN was typically 45 to 65% narrower than HSE06's, which may itself be too wide."]}, "run_times": {"this_property": ["Our DFT code, HSE06 single point (22 atoms, 4×4×4 k-mesh): 23 s on 16 vCPUs (AMD EPYC).", "Our DFT code, r²SCAN single point with band energies (22 atoms, 4×4×4 k-mesh, bands at 4 k-points): 14 s on 4 vCPUs (Intel Xeon).", "Our DFT code, r²SCAN DFPT Γ-point phonons, permittivity and Born charges with their ground state (22 atoms, 5×5×5 k-mesh, further k-points of its own for the field's response): 86 s on 16 vCPUs (AMD EPYC).", "Our DFT code, r²SCAN DFPT Γ-point phonons with their ground state (22 atoms, 7×7×7 k-mesh): 2.9 min on 16 vCPUs (AMD EPYC).", "pydefect, finite-size charge corrections, 11 runs: 1 to 4 s each on 4 vCPUs (AMD EPYC), summing to 23 s.", "Our DFT code, r²SCAN single point, 4 runs (88 atoms, 1 k-point): from 21 s to 2.5 min (spin-polarised) on 4 vCPUs (Intel Xeon), summing to 5.7 min.", "Its runs, timed or not, include those on the perfect crystal, and any on an element, but not those behind its hull of competing phases."]}}